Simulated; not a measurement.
{"property": "adsorption energy", "adsorbate": "CF2", "adsorbate_name": "difluorocarbene", "adsorbate_formula": "CF2", "surface": "α-quartz SiO₂(0001) with 9.7 geminal silanols per nm²", "series": ["Adsorption of CFx on α-quartz SiO₂(0001) with 9.7 geminal silanols per nm², changing the number of F", "Adsorption of CF2 on hydroxylated SiO₂, changing its form and face", "Adsorption of CF2 on α-quartz SiO₂(0001), changing how the surface is ended"], "definition": "The energy of the slab with one adsorbate, less those of the relaxed clean slab and the free adsorbate, so that a negative one means binding. It has no zero-point, thermal or spin–orbit term.", "method": "Plane-wave PAW DFT, with a dipole correction and Gaussian smearing of 0.01 eV, extrapolated to none. r²SCAN+rVV10 relaxed the slabs at a cutoff of 570 eV with the Γ point. rev-vdW-DF2, RPBE-D3, HSE06-D3 and ωB97M-V are self-consistent single points on those structures, at 510 eV (570 for ωB97M-V). D3 is the dftd3 library's, with zero damping for RPBE and Becke–Johnson damping for HSE06. The free adsorbate is in a box, at Γ. The DFT code's cutoffs are the middle of a smooth edge, and its single points have its search for lower electronic states. The slab's runs have no spin, and that with the adsorbate was tested for a magnetic state.", "slab": "The slab was cut from the bulk crystal, with five planes of Si. Its lowest layers are held at the bulk's places, and their cut bonds are capped with OH. Its top was annealed with the learned potential PET-MAD-S 1.6, and r²SCAN+rVV10 then chose among several forms. Its cell has 35 Si, 84 O and 28 H, and one adsorbate on one side, which is 0.70 per nm².", "search": "The learned potential PET-MAD with D3 proposed poses from 80 starts and 24 further moves, and a second search proposed other sites for a product. DFT took a few steps in 11 trials, and went on to relax 4. The search was for the whole molecule, and didn't look for its reactions, whose products may lie much lower. Starts were put in contact, so a barrier may lie between the gas and a structure here.", "known_errors": "Against 14 measured energies of small molecules on hydroxylated silica, r²SCAN+rVV10 failed our check. It missed them by 0.51 eV on average (95% of their mean), mostly binding too strongly, and changes between like cases by 0.30 eV (326%). The other methods' errors in the energies were 83% in rev-vdW-DF2, 78% in RPBE-D3, 101% in HSE06-D3 and 93% in ωB97M-V. All but one of those cases set a powder against the best site of a small patch of glass, which has deep hollows and strained Si. They leave out additions across a Si–O bond, by a rule made after the first results. On quartz, the one crystal, r²SCAN+rVV10's error was 5%. None of those adsorbates had F. In 76 adsorptions of molecules on silicon and, less often, its oxide and nitride, mostly weak ones, the mean differences from our values corrected to CCSD(T) were 8% (0.05 eV) for r²SCAN+rVV10, 10% for rev-vdW-DF2, 12% for ωB97M-V, 15% for RPBE-D3 and 17% for HSE06-D3. In 70 random cases, two searches that were at least as thorough as this one differed by over 0.05 eV in five (by up to 1.2 eV, or about 50%), and in a sixth only one of them found a minimum with the molecule whole. So a lower structure is missed in a few per cent or more. In 25 cases, 1.3 to 2 times the area moved the energy by 0.02 eV on average (1%), and 0.19 at most. In 27 cases on nine crystalline faces, a slab half as thick again moved it by 0.01 eV on average (1%) and 0.08 at most, but on rutile TiO₂(110) the thickness moved it by up to 0.3 eV (12%).", "adsorption_energy_eV": {"r²SCAN+rVV10": -0.36, "rev-vdW-DF2": -0.31, "RPBE-D3": -0.18, "HSE06-D3": -0.31, "ωB97M-V": -0.22}, "agreement": "The 5 functionals agree on the sign. They span 0.18 eV, or 50% of r²SCAN+rVV10's value.", "lower_product_from_another_start": {"about": "So in r²SCAN+rVV10 the whole adsorbate is at best metastable. The barrier to this wasn't calculated and may be high, and other products may lie lower.", "binding": "It has become CHF2O (with OH from the slab, bonded to the surface's Si). Within the slab 1 Si–O bond opened.", "energy_from_the_same_zero_eV": {"r²SCAN+rVV10": -1.34, "rev-vdW-DF2": -1.23, "RPBE-D3": -1.0, "HSE06-D3": -1.31, "ωB97M-V": -1.08}}, "in_r²SCAN+rVV10": {"geometry": {"about": "A bond here is a distance within 0.4 Å of the sum of two covalent radii, or 0.3 Å with H.", "binding": "No atom of it is within bonding distance of the surface, and it has no ordinary hydrogen bond.", "pair_that_comes_nearest_to_a_bond_ang": {"adsorbate C to surface H": 1.82}, "height_of_its_lowest_C_over_the_outermost_O_ang": 1.94, "its_most_changed_bonds_free_and_adsorbed_ang": {"C–F": [[1.305, 1.295], [1.305, 1.296]]}, "largest_move_in_the_slab_but_for_H_ang": {"O": 0.28}, "shortest_distance_to_its_periodic_images_ang": 10.98}, "parts_of_the_energy_eV": {"straining_the_slab": 0.21, "straining_the_adsorbate": 0.01, "joining_the_two_in_those_shapes": -0.58}, "rVV10's_term_within_the_whole_eV": -0.11, "bader_charges_e": {"net_on_the_adsorbate's_atoms": 0.03}, "dipole_of_the_free_adsorbate_debye": 0.68, "shift_of_the_vacuum_level_on_adsorption_eV": -0.24, "vibrations": {"about": "Harmonic and unscaled. The slab is fixed. Modes against the surface are rough, and those under 100 cm⁻¹ aren't listed.", "free_per_cm": [1214, 1086, 669], "adsorbed_per_cm": [1265, 1155, 674, 339, 136, 107], "change_of_zero_point_energy_on_adsorption_eV": 0.06}, "structure": {"about": "In Å, from the slab's nearest atom, with z along the outward normal.", "cell_ang": [[12.878, 0.0, 0.0], [-6.439, 11.153, 0.0], [0.0, 0.0, 26.0]], "adsorbate": ["C -1.37 -0.39 1.14", "F -2.13 0.47 1.73", "F -1.80 -1.56 1.49"], "nearest_atoms_of_the_slab": ["H 0.00 0.00 0.00", "O -2.73 -0.41 -0.91", "H -3.11 -1.31 -0.90", "O 0.73 0.30 -0.60", "O -3.28 -3.04 -0.72", "O -4.17 1.86 -0.72", "Si -3.28 0.89 -1.70", "H -4.23 -3.27 -0.74", "H 0.94 1.95 -0.77", "O -1.97 1.72 -2.16"]}}, "orbital_levels_from_the_vacuum_eV": {"about": "A thin slab's edges differ from a thick crystal's, and may be those of either face. An empty level within 1.2 eV of the vacuum is left out.", "r²SCAN+rVV10": {"clean_slab_over_the_whole_zone": {"highest_filled": -8.37, "lowest_empty": -1.91}, "free_adsorbate": {"highest_filled": -7.59, "lowest_empty": -3.33}, "with_the_adsorbate_on_the_mesh": {"highest_filled": -7.85, "lowest_empty": -3.34, "shares_of_those_on_the_adsorbate": [0.64, 0.91]}}, "HSE06": {"clean_slab_over_the_whole_zone": {"highest_filled": -9.29, "lowest_empty": -1.64}, "free_adsorbate": {"highest_filled": -8.5, "lowest_empty": -2.8}, "with_the_adsorbate_on_the_mesh": {"highest_filled": -8.71, "lowest_empty": -2.82, "shares_of_those_on_the_adsorbate": [0.64, 0.91]}}}, "runs_below": "They are those on the slab with its adsorbate, and any that ran out of memory. The references' had like inputs, and are left out with their warnings. The first steps were stopped after six on purpose, which the DFT code can call a failure.", "run_times": ["search for poses with the learned potential PET-MAD-S 1.6.0 and D3 (150 atoms): 2,103 s on 16 vCPUs (AMD EPYC).", "r²SCAN+rVV10 first steps from several poses in the DFT code, 4 runs (150 atoms): 69 to 306 s each on 8 vCPUs (AMD EPYC).", "r²SCAN+rVV10 relaxation, 3 runs (150 atoms): 35 to 108 s each on 8 vCPUs (AMD EPYC).", "relaxations with a learned potential, and not DFT (150 atoms): 12 s on one shared H100.", "r²SCAN+rVV10 forces at displaced structures, for vibrations, in the DFT code (150 atoms): 575 s on 8 vCPUs (AMD EPYC).", "r²SCAN+rVV10 single point, 2 runs (150 atoms): 126 to 260 s each on 8 vCPUs (AMD EPYC).", "rev-vdW-DF2 and RPBE single points, 2 runs (150 atoms): 50 to 52 s each on 8 vCPUs (AMD EPYC).", "HSE06 single point, 2 runs (150 atoms): 12 to 16 s each on one H200.", "ωB97M-V single point (150 atoms): 23 s on one H100.", "ωB97M-V single point (150 atoms): 24 s on one H200."]}